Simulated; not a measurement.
{"formula": "TiO2", "space_group": "I4_1/amd", "property": "point defect", "of": {"defect": "Br on O's site"}, "method": {"name": "DD-RSH-CAM supercell at one k-point, with the atoms relaxed from where r²SCAN left them after a search in PBEsol, and corrected for its size, with r²SCAN's changes of energy in a larger supercell of 144 atoms", "program": "Our DFT code for the hybrid's energies, with VASP 6.6.1 for the search and the defect's orbitals, our DFT code for the band gap and the permittivities, and pydefect 0.10.1 for the correction", "known_error": "This sort of defect wasn't checked systematically, but donors' levels deeper than 0.1 eV were 0.4 eV from measured ones on average, and anion vacancies' 0.2 eV; those tests had no larger supercell and no relaxation in the hybrid. This method failed a later check on impurities of many sorts, though it would have passed without the cases in Ge. It missed 6 of 24 measured levels, and we allowed at most a fifth. With each missed one put at a band edge, it was off by 19% of the gap on average, and a guess of mid-gap by 28%. That leaves out 82 more, which it hadn't settled or hadn't been run for. Of the 17 in hosts other than Ge it missed 3, and was off by 14%, against that guess's 25%. Those checks against measurement, and any on this hybrid's levels in the notes, took its energies from VASP, and weren't repeated with our DFT code's, which are used here."}, "notes": ["Charges from +1 to −1 were calculated, in a supercell of 72 atoms whose images lie 9.6 Å apart. There, at one mean-value k-point, away from Γ, VASP relaxed eleven defect structures with PBEsol, and then, with r²SCAN, the best at each charge that the defect held. A relaxation stops, often at its first step in the second functional, once it is predicted to gain under 4 meV more in the first or 8 meV in the second, and that gain is counted. One that runs out of steps may have up to 50 meV left. The size correction (after Kumagai and Oba) uses a static permittivity of 27 to 57 by axis.", "Only the nearest neighbours are listed, so longer bonds may be left out.", "The remaining notes are on the crystal's structure and ground state.", "The gap in r²SCAN is typically 20 to 30% too narrow, by our tests."], "caution": "Some of these results are doubtful; see the notes after them.", "structure": {"origin_choice": 2, "cell": {"a": 3.778, "c": 9.583}, "sites": [["Ti", "4a", 0, 0.75, 0.125], ["O", "8e", 0, 0.25, 0.0823]], "relaxed_in": "r²SCAN", "starting_structure": "a measured one from the Crystallography Open Database"}, "values": {"host_band_gap_eV": 4.66, "stable_charges": [1, 0], "further_charges_may_be_stable": true, "transition_levels": [{"charges": "+1/0", "above_valence_band_eV": 4.33, "below_conduction_band_eV": 0.33}]}, "ground_state": {"method": "r²SCAN", "program": "our DFT code", "energy_above_hull_meV_per_atom": 0, "magnetic_order": "none"}, "notes_on_the_results": {"notes": ["VASP then relaxed the perfect cell and two of the defect's structures in DD-RSH-CAM, on the same lattice. The perfect cell's atoms moved by up to 0.02 Å, which gained 0.19 eV, and the defect's structures were given the same moves beforehand. The valence-band top is the perfect cell's highest level, moved by r²SCAN's step from its k-point to the true top. The gap of 4.66 eV is DD-RSH-CAM's by our DFT code on r²SCAN's structure, plus the 0.09 eV by which relaxing widened it at the cell's k-point. DD-RSH-CAM's share of exact exchange falls from 100% at short range to 17% at long range, which is the inverse of the crystal's electronic permittivity, and is half way between at 0.3 Å. Where a band edge is made of d levels whose shell isn't full, DD-RSH-CAM's gap can be far too wide: by 1 to 3 eV in the monoxides from MnO to NiO (Liu et al., 2020, J. Phys.: Condens. Matter 32, 015502). In our tests it is 0.7 eV too wide in TiO₂, whose shell is empty, and in LiCoO₂, whose cobalt has no moment, it is 6.5 eV where HSE06 gives 4.2. Our DFT code then relaxed each of VASP's DD-RSH-CAM supercells further, with its own PAW files, starting from VASP's spins, and sought no other spin. The hybrid's structures, energies and forces, the potentials for its size corrections and the perfect cell's moves, gain and levels are all our DFT code's. VASP's runs give only the shapes and heights of the defect's orbitals, which decide whether a state counts, and the atoms' shares of the spin.", "With r²SCAN, VASP also relaxed the states that are stable or nearly so in a larger supercell, of 144 atoms whose images lie 12.2 Å apart, and corrected them likewise. That changed their energies by 0.00 eV at +1. DD-RSH-CAM wasn't run in that cell, and its energies at those charges are given the same changes.", "As the Fermi level rises through the gap, the defect's charge goes from +1 to 0. (+1/0) lies 4.33 eV above the valence-band top and 0.33 eV below the conduction-band bottom. No negative state was found to be stable in the gap.", "Counting from the valence-band top, the study from r²SCAN's energies, in HSE06's gap of 3.6 eV, has (+1/0) shallow, under 0.01 eV from the conduction-band bottom by a hydrogen-like model. That study's figures are by VASP.", "At a charge of +1, it has 3 Ti at 2.40 to 2.54 Å and 4 O at 2.61 to 2.74 Å, where O had 3 Ti at 1.94 to 1.96 Å and 3 O at 2.43 to 2.81 Å, and lies 0.8 Å off the site. At a charge of 0, with one unpaired electron and 91% of the atoms' spin on one Ti, it has 3 Ti at 2.40 to 2.55 Å and 4 O at 2.61 to 2.74 Å, where O had 3 Ti at 1.94 to 1.96 Å and 4 O at 2.43 to 2.81 Å, and lies 0.8 Å off the site.", "No figures are given for its capture of a hole at a charge of 0, since this study doesn't settle them.", "At a charge of −1 the extra electrons spread widely from each of the search's usual starting structures that settled in PBEsol, whose conduction band lies too low. So four distorted starting structures were relaxed again at a k-point where that band lies 0.21 eV higher. None gave a settled structure with those electrons localised in the gap. A DX centre isn't ruled out.", "The functionals r²SCAN, HSE06 and DD-RSH-CAM agree that this defect can turn positive (a donor level), and that it is stable at a charge of +1 and 0. A level counts here however deep it is, and needn't dope the crystal. Further charges may be stable in each. The one level that can be compared is (+1/0): r²SCAN, HSE06 and DD-RSH-CAM put it 100%, 100% and 93% of the way up their gaps, and differ by 7% of the gap. In r²SCAN and HSE06 it is taken as shallow, with a hydrogen-like model's depth. These results aren't independent: each hybrid starts from r²SCAN's structures and spins and tries no other charge, and r²SCAN takes HSE06's band edges. For r²SCAN this comparison takes VASP's results."]}, "run_times": {"this_property": ["Our DFT code, r²SCAN DFPT permittivity and Born charges with their ground state (6 atoms, 200 k-points, further k-points of its own for the field's response): 10 s on 4 vCPUs (AMD EPYC).", "Our DFT code, RPA@r²SCAN dielectric matrix at one q-point with its ground state (6 atoms, 9 k-points, 614 empty bands, 150 eV screening cutoff): 5 s on 4 vCPUs (AMD EPYC).", "Our DFT code, DD-RSH-CAM single point (6 atoms, 147 k-points): 11 s on 16 vCPUs (AMD EPYC).", "Our DFT code, DD-RSH-CAM's screened stand-in single point with band energies (6 atoms, 147 k-points, bands at 5 k-points): 33 s on 16 vCPUs (AMD EPYC).", "Our DFT code, r²SCAN single point (6 atoms, 147 k-points): 3 s on 4 vCPUs (AMD EPYC).", "Our DFT code, HSE06 single point with band energies (6 atoms, 147 k-points, bands at 5 k-points): 23 s on 16 vCPUs (AMD EPYC).", "Our DFT code, r²SCAN single point with band energies (6 atoms, 243 k-points, bands at 4 k-points): 7 s on 4 vCPUs (AMD EPYC).", "Our DFT code, r²SCAN DFPT Γ-point phonons, permittivity and Born charges with their ground state (6 atoms, 200 k-points, further k-points of its own for the field's response): 23 s on 4 vCPUs (Intel Xeon).", "pydefect, finite-size charge corrections, 18 runs: 2 to 4 s each on 4 vCPUs, summing to 44 s.", "Our DFT code, DD-RSH-CAM single point of a supercell, 2 runs (72 atoms, 1 k-point): 2.9 to 3.6 min each on 4 vCPUs (Intel Xeon).", "Our DFT code, DD-RSH-CAM further relaxation of a supercell's atoms, 3 runs (72 atoms, 1 k-point): from 4.2 min (2 steps) to 88 min (spin-polarised, 5 steps) on 4 vCPUs (Intel Xeon), summing to 1.8 h.", "Its runs, timed or not, include those on the perfect crystal, and the semilocal search for the defect's structures."]}}